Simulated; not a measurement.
{"material": "amorphous Hf₀.₉Ga₀.₁O₁.₄₂N₀.₃₅ on 4H-SiC", "family": "amorphous insulators on GaN and silicon carbide", "design": {"channel": "4H-SiC", "host": "Hf", "guest": "Ga", "share": 0.1, "nitrogen": 0.2}, "what": "one periodic stack of amorphous Hf₀.₉Ga₀.₁O₁.₄₂N₀.₃₅ and 4H-SiC(0001), with two interfaces", "formula": "Ga4Hf35C120H24N16O64Si120", "method": "Quenched from the melt with the learned potential PET-MAD, and partly relaxed in r²SCAN with the channel's inner planes held. The barriers use this stack's line-up, HSE06 edges for the channel, and dielectric-dependent PBE0 edges for the vibrating glass. The channel is two mirrored halves, whose backs are capped with hydrogen and face each other across a gap.", "check_against_measurements": {"summary": "Barriers for holes were compared with 18 photoemission values from three groups, mostly of simple oxides on GaN. A change of insulator within one group's values was 0.63 eV off, against 1.03 eV for predicting no change, but among the metal oxides alone it was hardly better than predicting no change. Barriers for electrons failed the same check (1.6 eV off, no better than no change), and oxynitrides, the interface's own dipole and the other properties are unchecked.", "properties": {"barrier for holes": {"bar": "missed, with an error in a change of 0.63 eV, where 0.5 was allowed and predicting no change gives 1.03", "least_change_taken_as_resolved": "0.65 eV"}}, "failed": {"barrier for electrons": "an error in a change of 1.63 eV, against a bar of 0.50 and 1.60 for predicting no change"}}, "known_limit": "Against 12 measured cases on GaN and SiC, ten of this method's conduction edges were within about 0.8 eV, as often high as low. MgO's was about 3 eV too low, and that of an oxide of Al and Ti 1.5 eV too high. So a change in the barrier for electrons between insulators was no better than predicting none.", "caveats": ["By our own rule, a cell is partly crystallised if its cations' strongest Bragg peak is over half a perfect crystal's. Glassy ones have 0.15 to 0.4 of it, and some lie between.", "The hybrid's gaps of these glasses can miss those of real films by about 2 eV either way. Silica's is 9.9 eV against a measured 8.9 (Afanas'ev and Stesmans, 2000), and MgO's barriers on GaN are 2.3 eV for holes and 0.1 for electrons, against a measured 1.2 and 2.8 (Supardan and colleagues, 2019)."], "against_photoemission": "This very pair wasn't compared. In the check's HfO₂ on 4H-SiC, the insulator's conduction edge over the channel's valence edge is 0.23 eV above one group's measured value, and the barrier for holes is 0.57 eV above one group's measured value. Nitrogen moves the valence edge, and this design may miss by another amount.", "quench_ps": 13.8, "partly_crystallised": false, "strongest_bragg_peak_of_the_cations": 0.36, "barriers_ev": {"electrons": 0.759, "holes": 0.851}, "r2scan_gap_at_one_k_point_ev": 1.221, "largest_force_left_ev_angstrom": 0.058, "structure_from_learned_potential": {"lattice_angstrom": [[9.228, 5.328, 0.0], [-9.228, 5.328, 0.0], [0.0, 0.0, 46.154]], "sites_fractional": [["Si", 0.0035, 0.5073, 0.5942], ["Si", 0.1711, 0.837, 0.5934], ["Si", 0.0039, 0.0051, 0.5941], ["Si", 0.1745, 0.3379, 0.5948], ["Si", 0.3395, 0.6733, 0.5924], ["Si", 0.3365, 0.1731, 0.593], ["Si", 0.5032, 0.5035, 0.5939], ["Si", 0.6719, 0.8399, 0.5925], ["Si", 0.5054, 0.0054, 0.5936], ["Si", 0.6684, 0.3385, 0.5952], ["Si", 0.8394, 0.6712, 0.5929], ["Si", 0.8334, 0.1691, 0.5951], ["C", 0.1707, 0.6705, 0.5795], ["C", 0.3382, 0.0057, 0.5805], ["C", 0.1699, 0.1708, 0.5801], ["C", 0.338, 0.5041, 0.5801], ["C", 0.5054, 0.8395, 0.5797], ["C", 0.502, 0.3382, 0.5801], ["C", 0.6701, 0.6703, 0.5808], ["C", 0.8372, 0.005, 0.5801], ["C", 0.6695, 0.1709, 0.5804], ["C", 0.8364, 0.5044, 0.58], ["C", 0.0038, 0.8382, 0.5801], ["C", 0.0038, 0.337, 0.5817], ["Si", 0.1668, 0.6669, 0.5391], ["Si", 0.3344, 0.0012, 0.5393], ["Si", 0.1669, 0.1674, 0.5392], ["Si", 0.3337, 0.5, 0.5392], ["Si", 0.501, 0.8348, 0.5389], ["Si", 0.5003, 0.3341, 0.5393], ["Si", 0.6671, 0.6669, 0.5393], ["Si", 0.834, 0.0012, 0.5393], ["Si", 0.6673, 0.1675, 0.5396], ["Si", 0.8339, 0.5005, 0.5394], ["Si", 0.0005, 0.834, 0.5392], ["Si", 0.0005, 0.3338, 0.54], ["C", 0.1667, 0.5, 0.5257], ["C", 0.3333, 0.8333, 0.5257], ["C", 0.1667, 1.0, 0.5257], ["C", 0.3333, 0.3333, 0.5257], ["C", 0.5, 0.6667, 0.5257], ["C", 0.5, 0.1667, 0.5257], ["C", 0.6667, 0.5, 0.5257], ["C", 0.8333, 0.8333, 0.5257], ["C", 0.6667, 1.0, 0.5257], ["C", 0.8333, 0.3333, 0.5257], ["C", 0.0, 0.6667, 0.5257], ["C", 0.0, 0.1667, 0.5257], ["Si", 0.1667, 0.5, 0.4846], ["Si", 0.3333, 0.8333, 0.4846], ["Si", 0.1667, 1.0, 0.4846], ["Si", 0.3333, 0.3333, 0.4846], ["Si", 0.5, 0.6667, 0.4846], ["Si", 0.5, 0.1667, 0.4846], ["Si", 0.6667, 0.5, 0.4846], ["Si", 0.8333, 0.8333, 0.4846], ["Si", 0.6667, 1.0, 0.4846], ["Si", 0.8333, 0.3333, 0.4846], ["Si", 0.0, 0.6667, 0.4846], ["Si", 0.0, 0.1667, 0.4846], ["C", 0.1667, 0.6667, 0.471], ["C", 0.3333, 0.0, 0.471], ["C", 0.1667, 0.1667, 0.471], ["C", 0.3333, 0.5, 0.471], ["C", 0.5, 0.8333, 0.471], ["C", 0.5, 0.3333, 0.471], ["C", 0.6667, 0.6667, 0.471], ["C", 0.8333, 0.0, 0.471], ["C", 0.6667, 0.1667, 0.471], ["C", 0.8333, 0.5, 0.471], ["C", 0.0, 0.8333, 0.471], ["C", 0.0, 0.3333, 0.471], ["Si", 0.1667, 0.6667, 0.4301], ["Si", 0.3333, 0.0, 0.4301], ["Si", 0.1667, 0.1667, 0.4301], ["Si", 0.3333, 0.5, 0.4301], ["Si", 0.5, 0.8333, 0.4301], ["Si", 0.5, 0.3333, 0.4301], ["Si", 0.6667, 0.6667, 0.4301], ["Si", 0.8333, 0.0, 0.4301], ["Si", 0.6667, 0.1667, 0.4301], ["Si", 0.8333, 0.5, 0.4301], ["Si", 0.0, 0.8333, 0.4301], ["Si", 0.0, 0.3333, 0.4301], ["C", 1.0, 0.5, 0.4166], ["C", 0.1667, 0.8333, 0.4166], ["C", 0.0, 0.0, 0.4166], ["C", 0.1667, 0.3333, 0.4166], ["C", 0.3333, 0.6667, 0.4166], ["C", 0.3333, 0.1667, 0.4166], ["C", 0.5, 0.5, 0.4166], ["C", 0.6667, 0.8333, 0.4166], ["C", 0.5, 1.0, 0.4166], ["C", 0.6667, 0.3333, 0.4166], ["C", 0.8333, 0.6667, 0.4166], ["C", 0.8333, 0.1667, 0.4166], ["Si", 1.0, 0.5, 0.3755], ["Si", 0.1667, 0.8333, 0.3755], ["Si", 0.0, 0.0, 0.3755], ["Si", 0.1667, 0.3333, 0.3755], ["Si", 0.3333, 0.6667, 0.3755], ["Si", 0.3333, 0.1667, 0.3755], ["Si", 0.5, 0.5, 0.3755], ["Si", 0.6667, 0.8333, 0.3755], ["Si", 0.5, 1.0, 0.3755], ["Si", 0.6667, 0.3333, 0.3755], ["Si", 0.8333, 0.6667, 0.3755], ["Si", 0.8333, 0.1667, 0.3755], ["C", 0.1667, 0.6667, 0.3619], ["C", 0.3333, 0.0, 0.3619], ["C", 0.1667, 0.1667, 0.3619], ["C", 0.3333, 0.5, 0.3619], ["C", 0.5, 0.8333, 0.3619], ["C", 0.5, 0.3333, 0.3619], ["C", 0.6667, 0.6667, 0.3619], ["C", 0.8333, 0.0, 0.3619], ["C", 0.6667, 0.1667, 0.3619], ["C", 0.8333, 0.5, 0.3619], ["C", 0.0, 0.8333, 0.3619], ["C", 0.0, 0.3333, 0.3619], ["H", 0.1667, 0.6667, 0.3387], ["H", 0.3333, 0.0, 0.3387], ["H", 0.1667, 0.1667, 0.3387], ["H", 0.3333, 0.5, 0.3387], ["H", 0.5, 0.8333, 0.3387], ["H", 0.5, 0.3333, 0.3387], ["H", 0.6667, 0.6667, 0.3387], ["H", 0.8333, 0.0, 0.3387], ["H", 0.6667, 0.1667, 0.3387], ["H", 0.8333, 0.5, 0.3387], ["H", 0.0, 0.8333, 0.3387], ["H", 0.0, 0.3333, 0.3387], ["Si", 0.9951, 0.4986, 0.9981], ["Si", 0.1659, 0.8345, 0.0075], ["Si", 0.9961, 0.0058, 0.9994], ["Si", 0.1647, 0.3358, 0.9993], ["Si", 0.3347, 0.6659, 0.0016], ["Si", 0.3303, 0.1694, 0.9999], ["Si", 0.4981, 0.4995, 0.0003], ["Si", 0.6607, 0.8318, 0.9983], ["Si", 0.4956, 0.9973, 0.0004], ["Si", 0.6635, 0.3316, 1.0], ["Si", 0.8286, 0.6651, 0.9976], ["Si", 0.831, 0.1677, 0.9999], ["C", 0.1641, 0.6656, 0.0131], ["C", 0.3312, 0.003, 0.0141], ["C", 0.1635, 0.1681, 0.0133], ["C", 0.3309, 0.4981, 0.0142], ["C", 0.4982, 0.8332, 0.0144], ["C", 0.4971, 0.3318, 0.0135], ["C", 0.666, 0.6676, 0.0131], ["C", 0.8293, 0.9987, 0.0133], ["C", 0.6631, 0.1649, 0.0135], ["C", 0.8318, 0.5015, 0.013], ["C", 0.9972, 0.8352, 0.0115], ["C", 0.9988, 0.3358, 0.013], ["Si", 0.1659, 0.6655, 0.0552], ["Si", 0.3338, 0.0014, 0.0555], ["Si", 0.1659, 0.1676, 0.0544], ["Si", 0.3331, 0.4993, 0.0548], ["Si", 0.5009, 0.8335, 0.0548], ["Si", 0.4997, 0.3334, 0.0544], ["Si", 0.6666, 0.6667, 0.054], ["Si", 0.8324, 0.9998, 0.0542], ["Si", 0.6664, 0.1664, 0.0544], ["Si", 0.8327, 0.5, 0.054], ["Si", 0.9984, 0.8336, 0.0547], ["Si", 0.9996, 0.3337, 0.0541], ["C", 0.1667, 0.5, 0.0681], ["C", 0.3333, 0.8333, 0.0681], ["C", 0.1667, 1.0, 0.0681], ["C", 0.3333, 0.3333, 0.0681], ["C", 0.5, 0.6667, 0.0681], ["C", 0.5, 0.1667, 0.0681], ["C", 0.6667, 0.5, 0.0681], ["C", 0.8333, 0.8333, 0.0681], ["C", 0.6667, 1.0, 0.0681], ["C", 0.8333, 0.3333, 0.0681], ["C", 0.0, 0.6667, 0.0681], ["C", 0.0, 0.1667, 0.0681], ["Si", 0.1667, 0.5, 0.1091], ["Si", 0.3333, 0.8333, 0.1091], ["Si", 0.1667, 1.0, 0.1091], ["Si", 0.3333, 0.3333, 0.1091], ["Si", 0.5, 0.6667, 0.1091], ["Si", 0.5, 0.1667, 0.1091], ["Si", 0.6667, 0.5, 0.1091], ["Si", 0.8333, 0.8333, 0.1091], ["Si", 0.6667, 1.0, 0.1091], ["Si", 0.8333, 0.3333, 0.1091], ["Si", 0.0, 0.6667, 0.1091], ["Si", 0.0, 0.1667, 0.1091], ["C", 0.1667, 0.6667, 0.1228], ["C", 0.3333, 0.0, 0.1228], ["C", 0.1667, 0.1667, 0.1228], ["C", 0.3333, 0.5, 0.1228], ["C", 0.5, 0.8333, 0.1228], ["C", 0.5, 0.3333, 0.1228], ["C", 0.6667, 0.6667, 0.1228], ["C", 0.8333, 0.0, 0.1228], ["C", 0.6667, 0.1667, 0.1228], ["C", 0.8333, 0.5, 0.1228], ["C", 0.0, 0.8333, 0.1228], ["C", 0.0, 0.3333, 0.1228], ["Si", 0.1667, 0.6667, 0.1637], ["Si", 0.3333, 0.0, 0.1637], ["Si", 0.1667, 0.1667, 0.1637], ["Si", 0.3333, 0.5, 0.1637], ["Si", 0.5, 0.8333, 0.1637], ["Si", 0.5, 0.3333, 0.1637], ["Si", 0.6667, 0.6667, 0.1637], ["Si", 0.8333, 0.0, 0.1637], ["Si", 0.6667, 0.1667, 0.1637], ["Si", 0.8333, 0.5, 0.1637], ["Si", 0.0, 0.8333, 0.1637], ["Si", 0.0, 0.3333, 0.1637], ["C", 1.0, 0.5, 0.1772], ["C", 0.1667, 0.8333, 0.1772], ["C", 0.0, 0.0, 0.1772], ["C", 0.1667, 0.3333, 0.1772], ["C", 0.3333, 0.6667, 0.1772], ["C", 0.3333, 0.1667, 0.1772], ["C", 0.5, 0.5, 0.1772], ["C", 0.6667, 0.8333, 0.1772], ["C", 0.5, 1.0, 0.1772], ["C", 0.6667, 0.3333, 0.1772], ["C", 0.8333, 0.6667, 0.1772], ["C", 0.8333, 0.1667, 0.1772], ["Si", 1.0, 0.5, 0.2182], ["Si", 0.1667, 0.8333, 0.2182], ["Si", 0.0, 0.0, 0.2182], ["Si", 0.1667, 0.3333, 0.2182], ["Si", 0.3333, 0.6667, 0.2182], ["Si", 0.3333, 0.1667, 0.2182], ["Si", 0.5, 0.5, 0.2182], ["Si", 0.6667, 0.8333, 0.2182], ["Si", 0.5, 1.0, 0.2182], ["Si", 0.6667, 0.3333, 0.2182], ["Si", 0.8333, 0.6667, 0.2182], ["Si", 0.8333, 0.1667, 0.2182], ["C", 0.1667, 0.6667, 0.2319], ["C", 0.3333, 0.0, 0.2319], ["C", 0.1667, 0.1667, 0.2319], ["C", 0.3333, 0.5, 0.2319], ["C", 0.5, 0.8333, 0.2319], ["C", 0.5, 0.3333, 0.2319], ["C", 0.6667, 0.6667, 0.2319], ["C", 0.8333, 0.0, 0.2319], ["C", 0.6667, 0.1667, 0.2319], ["C", 0.8333, 0.5, 0.2319], ["C", 0.0, 0.8333, 0.2319], ["C", 0.0, 0.3333, 0.2319], ["H", 0.1667, 0.6667, 0.2551], ["H", 0.3333, 0.0, 0.2551], ["H", 0.1667, 0.1667, 0.2551], ["H", 0.3333, 0.5, 0.2551], ["H", 0.5, 0.8333, 0.2551], ["H", 0.5, 0.3333, 0.2551], ["H", 0.6667, 0.6667, 0.2551], ["H", 0.8333, 0.0, 0.2551], ["H", 0.6667, 0.1667, 0.2551], ["H", 0.8333, 0.5, 0.2551], ["H", 0.0, 0.8333, 0.2551], ["H", 0.0, 0.3333, 0.2551], ["N", 0.6705, 0.344, 0.6311], ["O", 0.1668, 0.6538, 0.6843], ["O", 0.6453, 0.2394, 0.8604], ["O", 0.3171, 0.4999, 0.7399], ["O", 0.0254, 0.357, 0.6793], ["O", 0.185, 0.306, 0.8342], ["O", 0.5705, 0.5201, 0.685], ["O", 0.8333, 0.1658, 0.965], ["O", 0.4079, 0.0187, 0.7396], ["Hf", 0.5411, 0.0205, 0.7725], ["Hf", 0.8155, 0.4675, 0.9375], ["O", 0.0059, 0.0186, 0.6292], ["O", 0.7079, 0.9862, 0.7813], ["O", 0.4569, 0.6441, 0.9174], ["O", 0.8606, 0.76, 0.6843], ["Ga", 0.0668, 0.3672, 0.8185], ["O", 0.3174, 0.1661, 0.9644], ["Hf", 0.7431, 0.1385, 0.8795], ["Hf", 0.1905, 0.5277, 0.6511], ["O", 0.4643, 0.9785, 0.9662], ["N", 0.1739, 0.841, 0.63], ["O", 0.6314, 0.3592, 0.7271], ["Ga", 0.9481, 0.793, 0.9312], ["Hf", 0.3511, 0.6483, 0.7728], ["Hf", 0.7589, 0.5557, 0.7148], ["O", 0.0638, 0.7508, 0.799], ["N", 0.8243, 0.1592, 0.6328], ["O", 0.3706, 0.7313, 0.8471], ["O", 0.1128, 0.7169, 0.8598], ["Hf", 0.1755, 0.1654, 0.9381], ["O", 0.6087, 0.6219, 0.8613], ["Hf", 0.2818, 0.1765, 0.8318], ["N", 0.9416, 0.3323, 0.8509], ["O", 0.988, 0.3755, 0.7434], ["Hf", 0.0016, 0.9698, 0.7042], ["O", 0.1811, 0.0874, 0.7939], ["O", 0.1308, 0.4739, 0.8925], ["N", 0.1938, 0.3443, 0.6327], ["Hf", 0.0406, 0.9211, 0.7729], ["N", 0.1973, 0.6682, 0.7415], ["O", 0.3321, 0.6599, 0.9668], ["N", 0.9373, 0.118, 0.8984], ["Hf", 0.1456, 0.4873, 0.7156], ["O", 0.3383, 0.1789, 0.6295], ["O", 0.1285, 0.9249, 0.7344], ["Hf", 0.0054, 0.5725, 0.7695], ["O", 0.9573, 0.6494, 0.909], ["O", 0.4726, 0.3358, 0.8378], ["N", 0.8168, 0.5227, 0.8454], ["Hf", 0.5595, 0.7514, 0.8405], ["O", 0.8624, 0.5155, 0.6824], ["Ga", 0.8955, 0.7109, 0.8285], ["O", 0.4178, 0.1981, 0.6819], ["O", 0.69, 0.1333, 0.7394], ["Hf", 0.8201, 0.3464, 0.6545], ["O", 0.4983, 0.501, 0.9653], ["Hf", 0.2489, 0.5338, 0.9296], ["Hf", 0.492, 0.6332, 0.7123], ["Hf", 0.8719, 0.1572, 0.7567], ["O", 0.995, 0.0192, 0.9632], ["O", 0.5869, 0.1663, 0.8007], ["O", 0.8334, 0.3557, 0.9048], ["O", 0.3144, 0.493, 0.6845], ["Hf", 0.0071, 0.1736, 0.655], ["O", 0.1489, 0.8958, 0.6825], ["Hf", 0.7649, 0.3135, 0.8222], ["O", 0.3478, 0.6757, 0.6276], ["O", 0.1172, 0.959, 0.9196], ["N", 0.6358, 0.0093, 0.9138], ["N", 0.7078, 0.9557, 0.8544], ["Hf", 0.6909, 0.7957, 0.7703], ["O", 0.6936, 0.1709, 0.6815], ["Hf", 0.5522, 0.1667, 0.7107], ["O", 0.6737, 0.8405, 0.6288], ["Hf", 0.8006, 0.0138, 0.9364], ["O", 0.5113, 0.7857, 0.7427], ["O", 0.2722, 0.7314, 0.9191], ["O", 0.9939, 0.5004, 0.9626], ["O", 0.5025, 0.9977, 0.6304], ["O", 0.1621, 0.5502, 0.7998], ["Hf", 0.1358, 0.9102, 0.8768], ["O", 0.8436, 0.6832, 0.6296], ["Ga", 0.8465, 0.9286, 0.8748], ["O", 0.65, 0.485, 0.9118], ["Hf", 0.1077, 0.2816, 0.8773], ["N", 0.927, 0.997, 0.7459], ["O", 0.2494, 0.3376, 0.9116], ["Hf", 0.6244, 0.446, 0.8671], ["N", 0.9567, 0.8611, 0.8563], ["Hf", 0.0138, 0.7045, 0.6586], ["O", 0.3721, 0.8409, 0.7895], ["O", 0.9142, 0.2461, 0.7955], ["Hf", 0.4663, 0.8465, 0.9363], ["Hf", 0.9739, 0.5158, 0.8768], ["O", 0.51, 0.5095, 0.6308], ["O", 0.8519, 0.0168, 0.682], ["Hf", 0.2508, 0.7906, 0.8263], ["Hf", 0.2519, 0.8458, 0.7163], ["O", 0.2847, 0.9815, 0.8419], ["O", 0.5844, 0.7793, 0.6799], ["N", 0.0092, 0.5211, 0.6318], ["N", 0.8257, 0.6633, 0.9601], ["Hf", 0.3339, 0.0073, 0.6532], ["O", 0.1992, 0.1331, 0.8723], ["O", 0.828, 0.4492, 0.7892], ["N", 0.6483, 0.8301, 0.9611], ["O", 0.4289, 0.9468, 0.686], ["N", 0.5262, 0.6825, 0.7974], ["Hf", 0.6561, 0.9865, 0.6612], ["Hf", 0.6243, 0.6379, 0.9351], ["O", 0.9185, 0.6528, 0.7428], ["O", 0.6688, 0.3335, 0.9651], ["O", 0.6606, 0.6561, 0.7358], ["O", 0.8027, 0.8266, 0.9134], ["Hf", 0.3689, 0.34, 0.6622], ["Hf", 0.6809, 0.6848, 0.6547], ["O", 0.8463, 0.7918, 0.7956], ["O", 0.1473, 0.1619, 0.6849], ["O", 0.169, 0.3357, 0.9633]]}, "structure_after_r2scan": {"lattice_angstrom": [[9.228, 5.328, 0.0], [-9.228, 5.328, 0.0], [0.0, 0.0, 46.154]], "sites_fractional": [["Si", 0.0033, 0.5035, 0.5942], ["Si", 0.1698, 0.8332, 0.5934], ["Si", 0.0032, 0.0014, 0.5937], ["Si", 0.1739, 0.3337, 0.5949], ["Si", 0.3385, 0.6698, 0.5924], ["Si", 0.3357, 0.1691, 0.5929], ["Si", 0.5025, 0.5004, 0.5935], ["Si", 0.6712, 0.8362, 0.5925], ["Si", 0.5046, 0.002, 0.5937], ["Si", 0.6682, 0.335, 0.5954], ["Si", 0.8388, 0.6682, 0.5928], ["Si", 0.833, 0.1647, 0.5953], ["C", 0.1703, 0.6676, 0.5795], ["C", 0.3374, 0.0024, 0.5805], ["C", 0.1695, 0.1673, 0.5799], ["C", 0.3373, 0.5014, 0.5801], ["C", 0.5047, 0.8363, 0.5799], ["C", 0.5016, 0.335, 0.5802], ["C", 0.6697, 0.6674, 0.5807], ["C", 0.8363, 0.0012, 0.58], ["C", 0.669, 0.1679, 0.5805], ["C", 0.836, 0.5014, 0.5801], ["C", 0.0031, 0.8351, 0.58], ["C", 0.0032, 0.3334, 0.5818], ["Si", 0.1667, 0.6664, 0.5391], ["Si", 0.3343, 0.0006, 0.5393], ["Si", 0.167, 0.167, 0.5392], ["Si", 0.3335, 0.4995, 0.5392], ["Si", 0.5009, 0.8343, 0.539], ["Si", 0.5002, 0.3336, 0.5394], ["Si", 0.667, 0.6664, 0.5392], ["Si", 0.8338, 0.0006, 0.5393], ["Si", 0.6672, 0.1669, 0.5397], ["Si", 0.8339, 0.5, 0.5394], ["Si", 0.0005, 0.8335, 0.5392], ["Si", 0.0004, 0.3331, 0.5401], ["C", 0.1667, 0.5, 0.5257], ["C", 0.3333, 0.8333, 0.5257], ["C", 0.1667, 1.0, 0.5257], ["C", 0.3333, 0.3333, 0.5257], ["C", 0.5, 0.6667, 0.5257], ["C", 0.5, 0.1667, 0.5257], ["C", 0.6667, 0.5, 0.5257], ["C", 0.8333, 0.8333, 0.5257], ["C", 0.6667, 1.0, 0.5257], ["C", 0.8333, 0.3333, 0.5257], ["C", 0.0, 0.6667, 0.5257], ["C", 0.0, 0.1667, 0.5257], ["Si", 0.1667, 0.5, 0.4846], ["Si", 0.3333, 0.8333, 0.4846], ["Si", 0.1667, 1.0, 0.4846], ["Si", 0.3333, 0.3333, 0.4846], ["Si", 0.5, 0.6667, 0.4846], ["Si", 0.5, 0.1667, 0.4846], ["Si", 0.6667, 0.5, 0.4846], ["Si", 0.8333, 0.8333, 0.4846], ["Si", 0.6667, 1.0, 0.4846], ["Si", 0.8333, 0.3333, 0.4846], ["Si", 0.0, 0.6667, 0.4846], ["Si", 0.0, 0.1667, 0.4846], ["C", 0.1667, 0.6667, 0.471], ["C", 0.3333, 0.0, 0.471], ["C", 0.1667, 0.1667, 0.471], ["C", 0.3333, 0.5, 0.471], ["C", 0.5, 0.8333, 0.471], ["C", 0.5, 0.3333, 0.471], ["C", 0.6667, 0.6667, 0.471], ["C", 0.8333, 0.0, 0.471], ["C", 0.6667, 0.1667, 0.471], ["C", 0.8333, 0.5, 0.471], ["C", 0.0, 0.8333, 0.471], ["C", 0.0, 0.3333, 0.471], ["Si", 0.1667, 0.6667, 0.4301], ["Si", 0.3333, 0.0, 0.4301], ["Si", 0.1667, 0.1667, 0.4301], ["Si", 0.3333, 0.5, 0.4301], ["Si", 0.5, 0.8333, 0.4301], ["Si", 0.5, 0.3333, 0.4301], ["Si", 0.6667, 0.6667, 0.4301], ["Si", 0.8333, 0.0, 0.4301], ["Si", 0.6667, 0.1667, 0.4301], ["Si", 0.8333, 0.5, 0.4301], ["Si", 0.0, 0.8333, 0.4301], ["Si", 0.0, 0.3333, 0.4301], ["C", 1.0, 0.5, 0.4166], ["C", 0.1667, 0.8333, 0.4166], ["C", 0.0, 0.0, 0.4166], ["C", 0.1667, 0.3333, 0.4166], ["C", 0.3333, 0.6667, 0.4166], ["C", 0.3333, 0.1667, 0.4166], ["C", 0.5, 0.5, 0.4166], ["C", 0.6667, 0.8333, 0.4166], ["C", 0.5, 1.0, 0.4166], ["C", 0.6667, 0.3333, 0.4166], ["C", 0.8333, 0.6667, 0.4166], ["C", 0.8333, 0.1667, 0.4166], ["Si", 1.0, 0.5, 0.3755], ["Si", 0.1667, 0.8333, 0.3755], ["Si", 0.0, 0.0, 0.3755], ["Si", 0.1667, 0.3333, 0.3755], ["Si", 0.3333, 0.6667, 0.3755], ["Si", 0.3333, 0.1667, 0.3755], ["Si", 0.5, 0.5, 0.3755], ["Si", 0.6667, 0.8333, 0.3755], ["Si", 0.5, 1.0, 0.3755], ["Si", 0.6667, 0.3333, 0.3755], ["Si", 0.8333, 0.6667, 0.3755], ["Si", 0.8333, 0.1667, 0.3755], ["C", 0.1667, 0.6667, 0.3619], ["C", 0.3333, 0.0, 0.3619], ["C", 0.1667, 0.1667, 0.3619], ["C", 0.3333, 0.5, 0.3619], ["C", 0.5, 0.8333, 0.3619], ["C", 0.5, 0.3333, 0.3619], ["C", 0.6667, 0.6667, 0.3619], ["C", 0.8333, 0.0, 0.3619], ["C", 0.6667, 0.1667, 0.3619], ["C", 0.8333, 0.5, 0.3619], ["C", 0.0, 0.8333, 0.3619], ["C", 0.0, 0.3333, 0.3619], ["H", 0.1667, 0.6667, 0.3387], ["H", 0.3333, 0.0, 0.3387], ["H", 0.1667, 0.1667, 0.3387], ["H", 0.3333, 0.5, 0.3387], ["H", 0.5, 0.8333, 0.3387], ["H", 0.5, 0.3333, 0.3387], ["H", 0.6667, 0.6667, 0.3387], ["H", 0.8333, 0.0, 0.3387], ["H", 0.6667, 0.1667, 0.3387], ["H", 0.8333, 0.5, 0.3387], ["H", 0.0, 0.8333, 0.3387], ["H", 0.0, 0.3333, 0.3387], ["Si", 0.993, 0.4957, 0.9983], ["Si", 0.1649, 0.8326, 0.007], ["Si", 0.9953, 0.0038, 0.9995], ["Si", 0.1638, 0.3328, 0.9991], ["Si", 0.3326, 0.6629, 0.0013], ["Si", 0.3298, 0.167, 0.0001], ["Si", 0.4962, 0.4971, 0.0005], ["Si", 0.6586, 0.8292, 0.9983], ["Si", 0.493, 0.994, 0.0], ["Si", 0.662, 0.3293, 1.0], ["Si", 0.827, 0.6616, 0.998], ["Si", 0.8294, 0.1656, 0.9996], ["C", 0.1625, 0.6635, 0.013], ["C", 0.3302, 0.0007, 0.0142], ["C", 0.1629, 0.166, 0.0134], ["C", 0.3293, 0.4961, 0.0143], ["C", 0.4961, 0.8307, 0.0143], ["C", 0.4964, 0.3304, 0.0137], ["C", 0.6644, 0.6655, 0.0132], ["C", 0.8281, 0.9971, 0.0132], ["C", 0.6613, 0.1625, 0.0132], ["C", 0.8301, 0.4985, 0.0133], ["C", 0.996, 0.8331, 0.0116], ["C", 0.9977, 0.3331, 0.0129], ["Si", 0.1658, 0.6654, 0.055], ["Si", 0.3336, 0.0008, 0.0554], ["Si", 0.1658, 0.1673, 0.0543], ["Si", 0.3328, 0.499, 0.0546], ["Si", 0.5005, 0.8329, 0.0546], ["Si", 0.4994, 0.333, 0.0544], ["Si", 0.6662, 0.6663, 0.054], ["Si", 0.8321, 0.9995, 0.0541], ["Si", 0.666, 0.1656, 0.0541], ["Si", 0.8323, 0.4993, 0.054], ["Si", 0.9986, 0.8332, 0.0548], ["Si", 0.9994, 0.3332, 0.054], ["C", 0.1667, 0.5, 0.0681], ["C", 0.3333, 0.8333, 0.0681], ["C", 0.1667, 1.0, 0.0681], ["C", 0.3333, 0.3333, 0.0681], ["C", 0.5, 0.6667, 0.0681], ["C", 0.5, 0.1667, 0.0681], ["C", 0.6667, 0.5, 0.0681], ["C", 0.8333, 0.8333, 0.0681], ["C", 0.6667, 1.0, 0.0681], ["C", 0.8333, 0.3333, 0.0681], ["C", 0.0, 0.6667, 0.0681], ["C", 0.0, 0.1667, 0.0681], ["Si", 0.1667, 0.5, 0.1091], ["Si", 0.3333, 0.8333, 0.1091], ["Si", 0.1667, 1.0, 0.1091], ["Si", 0.3333, 0.3333, 0.1091], ["Si", 0.5, 0.6667, 0.1091], ["Si", 0.5, 0.1667, 0.1091], ["Si", 0.6667, 0.5, 0.1091], ["Si", 0.8333, 0.8333, 0.1091], ["Si", 0.6667, 1.0, 0.1091], ["Si", 0.8333, 0.3333, 0.1091], ["Si", 0.0, 0.6667, 0.1091], ["Si", 0.0, 0.1667, 0.1091], ["C", 0.1667, 0.6667, 0.1228], ["C", 0.3333, 0.0, 0.1228], ["C", 0.1667, 0.1667, 0.1228], ["C", 0.3333, 0.5, 0.1228], ["C", 0.5, 0.8333, 0.1228], ["C", 0.5, 0.3333, 0.1228], ["C", 0.6667, 0.6667, 0.1228], ["C", 0.8333, 0.0, 0.1228], ["C", 0.6667, 0.1667, 0.1228], ["C", 0.8333, 0.5, 0.1228], ["C", 0.0, 0.8333, 0.1228], ["C", 0.0, 0.3333, 0.1228], ["Si", 0.1667, 0.6667, 0.1637], ["Si", 0.3333, 0.0, 0.1637], ["Si", 0.1667, 0.1667, 0.1637], ["Si", 0.3333, 0.5, 0.1637], ["Si", 0.5, 0.8333, 0.1637], ["Si", 0.5, 0.3333, 0.1637], ["Si", 0.6667, 0.6667, 0.1637], ["Si", 0.8333, 0.0, 0.1637], ["Si", 0.6667, 0.1667, 0.1637], ["Si", 0.8333, 0.5, 0.1637], ["Si", 0.0, 0.8333, 0.1637], ["Si", 0.0, 0.3333, 0.1637], ["C", 1.0, 0.5, 0.1772], ["C", 0.1667, 0.8333, 0.1772], ["C", 0.0, 0.0, 0.1772], ["C", 0.1667, 0.3333, 0.1772], ["C", 0.3333, 0.6667, 0.1772], ["C", 0.3333, 0.1667, 0.1772], ["C", 0.5, 0.5, 0.1772], ["C", 0.6667, 0.8333, 0.1772], ["C", 0.5, 1.0, 0.1772], ["C", 0.6667, 0.3333, 0.1772], ["C", 0.8333, 0.6667, 0.1772], ["C", 0.8333, 0.1667, 0.1772], ["Si", 1.0, 0.5, 0.2182], ["Si", 0.1667, 0.8333, 0.2182], ["Si", 0.0, 0.0, 0.2182], ["Si", 0.1667, 0.3333, 0.2182], ["Si", 0.3333, 0.6667, 0.2182], ["Si", 0.3333, 0.1667, 0.2182], ["Si", 0.5, 0.5, 0.2182], ["Si", 0.6667, 0.8333, 0.2182], ["Si", 0.5, 1.0, 0.2182], ["Si", 0.6667, 0.3333, 0.2182], ["Si", 0.8333, 0.6667, 0.2182], ["Si", 0.8333, 0.1667, 0.2182], ["C", 0.1667, 0.6667, 0.2319], ["C", 0.3333, 0.0, 0.2319], ["C", 0.1667, 0.1667, 0.2319], ["C", 0.3333, 0.5, 0.2319], ["C", 0.5, 0.8333, 0.2319], ["C", 0.5, 0.3333, 0.2319], ["C", 0.6667, 0.6667, 0.2319], ["C", 0.8333, 0.0, 0.2319], ["C", 0.6667, 0.1667, 0.2319], ["C", 0.8333, 0.5, 0.2319], ["C", 0.0, 0.8333, 0.2319], ["C", 0.0, 0.3333, 0.2319], ["H", 0.1667, 0.6667, 0.2551], ["H", 0.3333, 0.0, 0.2551], ["H", 0.1667, 0.1667, 0.2551], ["H", 0.3333, 0.5, 0.2551], ["H", 0.5, 0.8333, 0.2551], ["H", 0.5, 0.3333, 0.2551], ["H", 0.6667, 0.6667, 0.2551], ["H", 0.8333, 0.0, 0.2551], ["H", 0.6667, 0.1667, 0.2551], ["H", 0.8333, 0.5, 0.2551], ["H", 0.0, 0.8333, 0.2551], ["H", 0.0, 0.3333, 0.2551], ["N", 0.6698, 0.3387, 0.6314], ["O", 0.1646, 0.6423, 0.6846], ["O", 0.6372, 0.2072, 0.8582], ["O", 0.32, 0.4836, 0.74], ["O", 0.0243, 0.3462, 0.679], ["O", 0.1822, 0.2849, 0.8352], ["O", 0.5719, 0.5104, 0.6847], ["O", 0.8318, 0.1633, 0.9647], ["O", 0.4055, 0.9998, 0.7398], ["Hf", 0.5393, 0.9971, 0.7717], ["Hf", 0.8133, 0.4642, 0.9375], ["O", 0.0055, 0.0127, 0.6288], ["O", 0.7084, 0.9681, 0.7817], ["O", 0.4572, 0.6364, 0.9164], ["O", 0.8575, 0.7477, 0.6845], ["Ga", 0.0667, 0.3466, 0.8183], ["O", 0.3186, 0.1611, 0.9648], ["Hf", 0.7351, 0.1086, 0.8775], ["Hf", 0.1902, 0.5203, 0.6514], ["O", 0.4594, 0.9706, 0.9659], ["N", 0.1706, 0.8342, 0.6301], ["O", 0.6311, 0.3437, 0.7271], ["Ga", 0.9478, 0.7853, 0.9323], ["Hf", 0.352, 0.6284, 0.7733], ["Hf", 0.7566, 0.5399, 0.7147], ["O", 0.0892, 0.7429, 0.7941], ["N", 0.8245, 0.1523, 0.6331], ["O", 0.3603, 0.6974, 0.8463], ["O", 0.1068, 0.6915, 0.8589], ["Hf", 0.1769, 0.1545, 0.938], ["O", 0.639, 0.6033, 0.855], ["Hf", 0.2732, 0.1498, 0.8348], ["N", 0.9434, 0.3121, 0.8517], ["O", 0.9926, 0.3531, 0.7438], ["Hf", 0.9982, 0.9536, 0.705], ["O", 0.1754, 0.0612, 0.7966], ["O", 0.1039, 0.4412, 0.8976], ["N", 0.1923, 0.3367, 0.6328], ["Hf", 0.041, 0.895, 0.7749], ["N", 0.2006, 0.6505, 0.7414], ["O", 0.3295, 0.6529, 0.9665], ["N", 0.9284, 0.1013, 0.8982], ["Hf", 0.1462, 0.4685, 0.7158], ["O", 0.3377, 0.1719, 0.6295], ["O", 0.1256, 0.9086, 0.7353], ["Hf", 0.0092, 0.5581, 0.769], ["O", 0.9629, 0.648, 0.9086], ["O", 0.4604, 0.3089, 0.8447], ["N", 0.8111, 0.4906, 0.8454], ["Hf", 0.5509, 0.7199, 0.8404], ["O", 0.8618, 0.5051, 0.6823], ["Ga", 0.8275, 0.6719, 0.835], ["O", 0.4171, 0.1895, 0.6821], ["O", 0.6891, 0.113, 0.7387], ["Hf", 0.8182, 0.3368, 0.6545], ["O", 0.4946, 0.4968, 0.9655], ["Hf", 0.2492, 0.5201, 0.9298], ["Hf", 0.4926, 0.6218, 0.7126], ["Hf", 0.8688, 0.1348, 0.7567], ["O", 0.9942, 0.017, 0.9634], ["O", 0.5859, 0.1469, 0.7992], ["O", 0.7995, 0.3535, 0.9014], ["O", 0.3152, 0.4812, 0.6843], ["Hf", 0.0073, 0.163, 0.6556], ["O", 0.1452, 0.8834, 0.6829], ["Hf", 0.7664, 0.2918, 0.8198], ["O", 0.3439, 0.6688, 0.6277], ["O", 0.119, 0.9466, 0.9214], ["N", 0.6332, 0.9988, 0.9138], ["N", 0.6981, 0.926, 0.8546], ["Hf", 0.6966, 0.7794, 0.7704], ["O", 0.6897, 0.1605, 0.6813], ["Hf", 0.5485, 0.1506, 0.711], ["O", 0.6723, 0.8338, 0.6288], ["Hf", 0.7982, 0.0078, 0.937], ["O", 0.5131, 0.771, 0.7437], ["O", 0.2691, 0.7176, 0.9181], ["O", 0.9886, 0.4955, 0.9629], ["O", 0.5002, 0.993, 0.6303], ["O", 0.1612, 0.5267, 0.7993], ["Hf", 0.1238, 0.8759, 0.8784], ["O", 0.8427, 0.6773, 0.6294], ["Ga", 0.8438, 0.9114, 0.8758], ["O", 0.6466, 0.483, 0.9124], ["Hf", 0.1011, 0.2646, 0.8776], ["N", 0.9186, 0.9704, 0.7469], ["O", 0.2508, 0.3258, 0.9114], ["Hf", 0.6284, 0.3986, 0.8705], ["N", 0.9472, 0.8354, 0.858], ["Hf", 0.0115, 0.6954, 0.6583], ["O", 0.3792, 0.8216, 0.7909], ["O", 0.9091, 0.2246, 0.7963], ["Hf", 0.4611, 0.8374, 0.9359], ["Hf", 0.9696, 0.4975, 0.8761], ["O", 0.5099, 0.5049, 0.6305], ["O", 0.8466, 0.0031, 0.6818], ["Hf", 0.2474, 0.7724, 0.8259], ["Hf", 0.2468, 0.8288, 0.7163], ["O", 0.2798, 0.9576, 0.8447], ["O", 0.5814, 0.7681, 0.6801], ["N", 0.0087, 0.5128, 0.6319], ["N", 0.8242, 0.6571, 0.9606], ["Hf", 0.3309, 0.9986, 0.6535], ["O", 0.1804, 0.1037, 0.8739], ["O", 0.8302, 0.4325, 0.7888], ["N", 0.6444, 0.8249, 0.9611], ["O", 0.4241, 0.9349, 0.686], ["N", 0.5284, 0.6621, 0.7974], ["Hf", 0.6549, 0.9768, 0.6611], ["Hf", 0.6223, 0.6332, 0.9356], ["O", 0.9182, 0.633, 0.7421], ["O", 0.6668, 0.3317, 0.965], ["O", 0.6601, 0.641, 0.7359], ["O", 0.8019, 0.8179, 0.9148], ["Hf", 0.3753, 0.3353, 0.6613], ["Hf", 0.6806, 0.6782, 0.6547], ["O", 0.842, 0.7635, 0.7973], ["O", 0.1392, 0.1455, 0.6863], ["O", 0.1692, 0.3296, 0.9631]]}, "definitions": "The barrier for holes is the channel's valence edge less the insulator's, and that for electrons is the insulator's conduction edge less the channel's. By our own rule, the glass's valence edge passes over one filled level for every 20 anions, which in oxides usually puts it 0.2 to 0.7 eV under the highest, and with nitrogen can put it further. Its conduction edge passes over up to as many empty levels that are spread over fewer than ten atoms.", "run_times": ["r²SCAN and HSE06 on the channel's crystal (8 atoms): 8 s on 16 vCPUs (Intel Xeon).", "melt, quench and vibrations of the glass with PET-MAD, 6 runs (108 atoms): 1,229 to 2,431 s each on 4 vCPUs (AMD EPYC, Intel Xeon).", "r²SCAN relaxation of the glass in the DFT code, 6 runs (108 atoms): 190 to 1,023 s each on 16 vCPUs (AMD EPYC, Intel Xeon).", "levels of the glass in the DFT code, once with HSE06 and twice with dielectric-dependent PBE0, 6 runs (108 atoms): 527 to 1,532 s each on 16 vCPUs (AMD EPYC, Intel Xeon).", "melt and quench of the insulator on the channel with PET-MAD, 10 runs (287 atoms): 1,191 to 4,056 s each on 16 vCPUs (AMD EPYC).", "r²SCAN relaxation of the stack in the DFT code, 10 runs (383 atoms): 319 to 854 s each on 16 vCPUs (AMD EPYC, Intel Xeon)."]}